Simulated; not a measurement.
{"formula": "Sr2Ir3AuSb4", "space_group": "P-4m2", "property": "Bader charges", "method": {"name": "r²SCAN, with Bader's analysis of the density", "program": "our DFT code", "known_error": "In our tests on over 100 crystals, our DFT code's and VASP's mean charges of an element differed by 0.01 e in the median, and by about 0.3 e at most, in perchlorates, where our DFT code's match a calculation with all the electrons."}, "notes": ["Sites are numbered by element in the order of the structure's list, and are given only where an element's atoms differ by 0.05 e or more.", "A Bader charge is not an oxidation state: in a salt it's usually smaller, and in an alloy it also counts how the atoms share the space.", "Our own script averages the atoms' charges, and gives any maximum of the density on a bond between two like atoms of a non-metal or metalloid to those atoms.", "Electrons between the atoms, as in an electride, count as an atom's unless the density has a maximum there.", "The values leave out spin–orbit coupling."], "values": {"mean_charges_e": {"Sr": 1.44, "Ir": -1.13, "Au": -0.66, "Sb": 0.3}, "charges_of_unlike_sites_e": {"Ir1": -0.93, "Ir2": -1.23, "Sb1": 0.36, "Sb2": 0.35, "Sb3": 0.24}, "mean_basin_volumes_Å3": {"Sr": 18.8, "Ir": 25.7, "Au": 24.1, "Sb": 22.7}}, "structure": {"cell": {"a": 4.691, "c": 10.424}, "sites": [["Sr", "2g", 0, 0.5, 0.25], ["Ir", "1a", 0, 0, 0], ["Ir", "2g", 0, 0.5, 0.6159], ["Au", "1b", 0.5, 0.5, 0], ["Sb", "1c", 0.5, 0.5, 0.5], ["Sb", "1d", 0, 0, 0.5], ["Sb", "2g", 0, 0.5, 0.8661]], "relaxed_in": "r²SCAN", "starting_structure": "a calculated one from the Alexandria database"}, "ground_state": {"method": "r²SCAN", "program": "our DFT code", "energy_above_hull_meV_per_atom": 107, "magnetic_order": "none"}, "run_times": {"this_property": ["Our DFT code, r²SCAN single point with Bader charges (10 atoms, 384 k-points): 64 s on 4 vCPUs (Intel Xeon)."]}}